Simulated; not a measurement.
{"formula": "La3Ir2", "space_group": "R-3c", "property": "relaxed structure and formation energy", "method": {"name": "r²SCAN", "program": "our DFT code", "known_error": "On alloys and other crystals with few anions or none in our tests, it missed measured formation enthalpies by 0.05 eV per atom and volumes by 1.5% on average. Its competing phases and elements may have used any of our builds. Put on one zero, their energies agreed within 0.13 meV per atom in nine of ten, but about one magnetic run in fifty ended in another state."}, "notes": ["A learned potential took the relaxation's first steps, and DFT finished it. No distortion of lower symmetry was looked for, except any that an order of spins or orbitals brings, so the crystal may be unstable against one.", "The values with spin–orbit coupling rest on a further run, with no atom moved. All the others leave it out. In our tests on six compounds, our DFT code and VASP differed by 0.01 eV per atom on average in the coupling's effect on the formation energy.", "The hull is built from a list of measured and predicted phases of these elements, in the same method. Most of those were relaxed by a learned potential and then loosely by DFT, which in a few left the potential's cell as it was.", "In our tests the cohesive energies of 22 transition metals missed by 0.4 eV per atom on average, and a compound carries its elements' errors in proportion.", "The states at the Fermi level are averaged over about 0.1 eV.", "The formation energy is relative to double hcp La and fcc Ir."], "values": {"formation_energy_eV_per_atom": -0.728, "energy_above_hull_meV_per_atom": 16, "cohesive_energy_eV_per_atom": 5.94, "band_gap_eV": 0.0, "states_at_fermi_level_per_eV_per_atom": 0.43, "unenhanced_sommerfeld_coefficient_mJ_per_K2_per_mol_of_atoms": 1.01, "density_g_per_cm3": 8.87, "volume_Å3_per_atom": 30.0, "magnetic_order": "none", "formation_energy_with_spin_orbit_eV_per_atom": -0.686, "band_gap_with_spin_orbit_eV": 0.0, "states_at_fermi_level_with_spin_orbit_per_eV_per_atom": 0.44, "dimensions_of_bonding": 3, "is_polar": false, "nearest_neighbours_Å": {"La–Ir": 2.91}, "neighbours": {"La": "4 Ir (2 at 2.91 and 2 at 2.93 Å)", "Ir": "6 La (3 at 2.91 and 3 at 2.93 Å)"}, "shortest_distances_of_other_pairs_Å": {"Ir–Ir": 3.33}, "lowest_mixture_of_other_formulas": [{"formula": "La5Ir3", "space_group": "P4/ncc", "share_of_atoms": 0.533, "formation_energy_eV_per_atom": -0.729, "structure_is_from": "the Materials Project"}, {"formula": "La4Ir3", "space_group": "I-43d", "share_of_atoms": 0.467, "formation_energy_eV_per_atom": -0.76, "structure_is_by_analogy": true}], "energy_above_that_mixture_meV_per_atom": 16}, "structure": {"cell": {"a": 7.246, "c": 19.797}, "sites": [["La", "18e", 0.3298, 0, 0.25], ["Ir", "12c", 0, 0, 0.166]], "relaxed_in": "r²SCAN", "before_relaxation": {"source": "a calculated one from the Alexandria database", "space_group": "R-3c", "cell": {"a": 7.253, "c": 19.811}, "sites": [["La", "18e", 0.3325, 0, 0.25], ["Ir", "12c", 0, 0, 0.167]]}}, "notes_on_the_results": {"notes": ["Another structure of this formula, one from the Materials Project in space group R-3, lies 5 meV per atom below the crystal. That structure has a formation energy of −0.733 eV per atom and 26.7 Å³ per atom, and is listed with 15 atoms in its primitive cell. On its own mesh of k-points, that structure's gap is zero in r²SCAN. The Materials Project or the COD lists a sample in that space group.", "No lower state came from starting with parallel spins."]}, "run_times": {"relaxation_and_ground_state": ["The learned potential PET-MAD, first guess at the structure, which DFT may not use (10 atoms): 12 s on 4 vCPUs (AMD EPYC).", "Our DFT code, r²SCAN single point, 5 runs (10 atoms): from 10 s (5×5×5 k-mesh, light settings) to 25 s (7×7×7 k-mesh) on 4 vCPUs (AMD EPYC), summing to 99 s.", "Our DFT code, r²SCAN relaxation (10 atoms, 5×5×5 k-mesh, 6 steps): 12 s on 16 vCPUs (AMD EPYC).", "Our DFT code, r²SCAN single point with band energies (10 atoms, 196 k-points, bands at 101 k-points): 15 s on 16 vCPUs (AMD EPYC).", "Our DFT code, r²SCAN single point with density of states (10 atoms, 4×4×4 k-mesh, 8×8×8 k-mesh for the density of states): 19 s on 4 vCPUs (AMD EPYC).", "Our DFT code, r²SCAN+SOC single point with density of states (10 atoms, 4×4×4 k-mesh, 8×8×8 k-mesh for the density of states): 27 s on 16 vCPUs (AMD EPYC).", "Together these used 23 vCPU-minutes."]}}